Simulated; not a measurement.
{"formula": "C8H6Br2N2S", "space_group": "Pca2_1", "property": "electric field gradients and quadrupole couplings", "method": {"name": "r²SCAN+rVV10", "program": "dft", "known_error": "In our tests on 74 crystals, 83 quadrupole couplings of various elements lay typically 10% from the measured ones, and within 25% four times in five, though small ones can be far off."}, "notes": ["The gradients are for atoms at rest. Vzz is the tensor's principal value of largest size. A coupling is the size of eQVzz/h, for the isotope's tabulated quadrupole moment Q (Stone, IAEA, INDC(NDS)-0833, 2021). A site's number counts its element's sites in the structure's order.", "Our tests had no ²H, and no ¹⁴N in a molecule. Where water or a CH₃, NH₃ or NH₄ group turns, a measured coupling is an average, and can be far smaller.", "The remaining notes are on the crystal's structure and ground state.", "In a crystal of molecules, the gap in r²SCAN+rVV10 was typically 35 to 45% narrower than by G₀W₀ in our tests."], "caution": "Some of these results are doubtful; see the notes after them.", "structure": {"cell": {"a": 10.297, "b": 12.261, "c": 7.57}, "sites": [["C", "4a", 0.0155, 0.1567, 0], ["C", "4a", 0.0233, 0.6433, 0.3622], ["C", "4a", 0.0427, 0.0472, 0.0748], ["C", "4a", 0.0597, 0.5496, 0.273], ["C", "4a", 0.0865, 0.252, 0.059], ["C", "4a", 0.0992, 0.737, 0.3101], ["C", "4a", 0.1768, 0.2453, 0.2118], ["C", "4a", 0.194, 0.7108, 0.1877], ["H", "4a", 0.0205, 0.4684, 0.2847], ["H", "4a", 0.0375, 1.0085, 0.5514], ["H", "4a", 0.0695, 0.0473, 0.2135], ["H", "4a", 0.2335, 0.1707, 0.2198], ["H", "4a", 0.2377, 0.3173, 0.2211], ["H", "4a", 0.2626, 0.7652, 0.1257], ["N", "4a", 0.0691, 0.3489, 0.9895], ["N", "4a", 0.0749, 0.8374, 0.3781], ["S", "4a", 0.1855, 0.5765, 0.1348], ["Br", "4a", 0.0672, 0.2455, 0.4279], ["Br", "4a", 0.1937, 0.982, 0.9521]], "relaxed_in": "r²SCAN+rVV10", "starting_structure": "a measured one from the Crystallography Open Database"}, "values": {"sites": {"C1": {"Vzz_1e21_V_per_m2": 2.51, "asymmetry": 0.22}, "C2": {"Vzz_1e21_V_per_m2": -1.76, "asymmetry": 0.96}, "C3": {"Vzz_1e21_V_per_m2": 4.33, "asymmetry": 0.35}, "C4": {"Vzz_1e21_V_per_m2": -1.98, "asymmetry": 0.26}, "C5": {"Vzz_1e21_V_per_m2": 2.42, "asymmetry": 0.14}, "C6": {"Vzz_1e21_V_per_m2": -1.73, "asymmetry": 0.97}, "C7": {"Vzz_1e21_V_per_m2": 4.64, "asymmetry": 0.3}, "C8": {"Vzz_1e21_V_per_m2": -1.84, "asymmetry": 0.18}, "H1": {"Vzz_1e21_V_per_m2": 2.95, "asymmetry": 0.08, "isotope": "2H", "quadrupole_coupling_size_MHz": 0.204, "highest_NQR_line_MHz": 0.157}, "H2": {"Vzz_1e21_V_per_m2": 2.74, "asymmetry": 0.02, "isotope": "2H", "quadrupole_coupling_size_MHz": 0.189, "highest_NQR_line_MHz": 0.143}, "H3": {"Vzz_1e21_V_per_m2": 2.78, "asymmetry": 0.01, "isotope": "2H", "quadrupole_coupling_size_MHz": 0.192, "highest_NQR_line_MHz": 0.145}, "H4": {"Vzz_1e21_V_per_m2": 2.72, "asymmetry": 0.01, "isotope": "2H", "quadrupole_coupling_size_MHz": 0.188, "highest_NQR_line_MHz": 0.141}, "H5": {"Vzz_1e21_V_per_m2": 2.78, "asymmetry": 0.02, "isotope": "2H", "quadrupole_coupling_size_MHz": 0.192, "highest_NQR_line_MHz": 0.145}, "H6": {"Vzz_1e21_V_per_m2": 2.96, "asymmetry": 0.08, "isotope": "2H", "quadrupole_coupling_size_MHz": 0.205, "highest_NQR_line_MHz": 0.158}, "N1": {"Vzz_1e21_V_per_m2": -9.83, "asymmetry": 0.36, "isotope": "14N", "quadrupole_coupling_size_MHz": 4.86, "highest_NQR_line_MHz": 4.08}, "N2": {"Vzz_1e21_V_per_m2": -9.69, "asymmetry": 0.36, "isotope": "14N", "quadrupole_coupling_size_MHz": 4.79, "highest_NQR_line_MHz": 4.02}, "S": {"Vzz_1e21_V_per_m2": 13.9, "asymmetry": 0.09, "isotope": "33S", "quadrupole_coupling_size_MHz": 23.3, "highest_NQR_line_MHz": 11.7}, "Br1": {"Vzz_1e21_V_per_m2": 73.9, "asymmetry": 0.02, "Vzz_axis": "towards a neighbouring C", "isotope": "79Br", "quadrupole_coupling_size_MHz": 552, "highest_NQR_line_MHz": 276}, "Br2": {"Vzz_1e21_V_per_m2": 75.6, "asymmetry": 0.05, "Vzz_axis": "towards a neighbouring C", "isotope": "79Br", "quadrupole_coupling_size_MHz": 564, "highest_NQR_line_MHz": 282}}}, "ground_state": {"method": "r²SCAN+rVV10", "program": "dft", "energy_above_hull_meV_per_atom": 337, "magnetic_order": "none"}, "notes_on_the_results": {"notes": ["By Löwdin's projections, Br1's p orbital along the axis of Vzz holds 1.22 electrons, and the two across it 1.96 each on average; Br2's p orbital along the axis of Vzz holds 1.20 electrons, and the two across it 1.96 each on average. These counts move charge from anions to cations, so they compare only between sites with like neighbours, and to about 0.03 electron. In our tests such counts followed large changes of a gradient, but not always those of about 10%.", "Where the asymmetry is near 1, Vzz's sign and axis say little.", "The remaining notes are on the crystal's structure and ground state.", "Its volume ends 6% smaller than in the measured structure from which it began. The calculation leaves out thermal and zero-point expansion."]}, "run_times": {"this_property": ["r²SCAN+rVV10 single point with electric field gradients (76 atoms, 54 k-points): 46 s on 16 vCPUs (Intel Xeon).", "r²SCAN+rVV10 single point (76 atoms, 54 k-points): 89 s on 16 vCPUs (Intel Xeon).", "Together these used 36 vCPU-minutes."]}}